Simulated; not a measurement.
{"formula": "SrGa2Si2O8", "space_group": "C2/c", "property": "point defect", "of": {"defect": "Si on Ga's site", "site": ["Ga", "8f", 0.1301, 0.0713, 0.8804]}, "method": {"name": "r²SCAN supercell at one k-point, searched from several starting structures in PBEsol, corrected for its size, and set against HSE06's band edges", "program": "VASP 6.6.1, with our DFT code for the band edges and the permittivity, and pydefect 0.10.1 for the correction"}, "notes": ["The remaining notes are on the crystal's structure and ground state.", "A real form can lie above another if it is made at high pressure or temperature. DFT can also misrank two forms, as r²SCAN puts rutile above anatase, and hcp Co above bcc.", "The gap in r²SCAN is typically 20 to 30% too narrow, by our tests."], "caution": "Some of these results are doubtful; see the notes after them.", "structure": {"cell": {"a": 13.253, "b": 13.169, "c": 8.504, "beta": 99.93}, "sites": [["Sr", "8f", 0.1842, 0.2463, 0.1993], ["Ga", "8f", 0.0799, 0.3735, 0.5242], ["Ga", "8f", 0.1301, 0.0713, 0.8804], ["Si", "8f", 0.0792, 0.1396, 0.508], ["Si", "8f", 0.1444, 0.4215, 0.9021], ["O", "8f", 0.0439, 0.1339, 0.9973], ["O", "8f", 0.059, 0.3743, 0.9977], ["O", "8f", 0.1076, 0.2503, 0.4405], ["O", "8f", 0.1189, 0.0647, 0.3795], ["O", "8f", 0.1356, 0.4568, 0.392], ["O", "8f", 0.1414, 0.1267, 0.6884], ["O", "8f", 0.1474, 0.3712, 0.729], ["O", "8f", 0.2503, 0.3751, 0.0061]], "relaxed_in": "r²SCAN", "starting_structure": "a measured one from the Crystallography Open Database"}, "values": {"host_band_gap_eV": 5.86, "stable_charges": null, "transition_levels": [{"charges": "+1/0", "above_valence_band_eV": null, "below_conduction_band_eV": null}], "formation_energy_with_fermi_level_at_valence_band_top_eV": {"+1": -4.03, "0": null}, "formation_energy_with_fermi_level_in_mid_gap_eV": -1.1, "growth_for_these_energies": {"favours_the_defect": "most", "chemical_potentials_from_elements_at_0_K_eV": {"Si": -2.17, "Ga": -0.09}, "in_equilibrium_with": ["solid SiO₂ from the Materials Project", "solid SrSiO₃ from the Materials Project", "solid GaO from our own calculations"]}, "opposite_growth": {"chemical_potentials_from_elements_at_0_K_eV": {"Si": -6.95, "Ga": -3.57}, "in_equilibrium_with": ["O₂ gas at 1000 K and 1 bar", "solid Ga₂O₃ from the Materials Project", "solid SrSiO₃ from the Materials Project"], "adds_to_formation_energy_eV": 1.31}, "unpaired_electrons": {"+1": 0, "0": 1}}, "ground_state": {"method": "r²SCAN", "program": "our DFT code", "energy_above_hull_meV_per_atom": 19, "magnetic_order": "none"}, "notes_on_the_results": {"notes": ["Charges from +1 to −1 were calculated, in a supercell of 104 atoms whose images lie 11.8 Å apart. There, at one mean-value k-point, away from Γ, VASP relaxed 13 defect structures with PBEsol, and then, with r²SCAN, the best at each charge that the defect held. A relaxation stops, often at its first step in the second functional, once it is predicted to gain under 4 meV more in the first or 8 meV in the second, and that gain is counted. One that runs out of steps may have up to 50 meV left. The size correction (after Kumagai and Oba) uses a static permittivity of 5.7 to 10.9 by axis. Of two sites it is on the one that is lowest at a charge of +1, by 0.10 eV in PBEsol. Its other charges were started only there, and on another site its levels may differ.", "Aligned by the mean electrostatic potential, HSE06's valence-band top lies 0.83 eV below r²SCAN's, and its conduction-band bottom 0.37 eV above r²SCAN's, whose gap is 4.66 eV with the supercell's settings. Unless it is said below, a deep level stays put while those edges move, so its depth changes by that edge's shift.", "At a charge of +1, it has 4 O at 1.61 to 1.64 Å, where Ga had 4 O at 1.80 to 1.85 Å. At a charge of −1, it has 4 O at 1.60 to 1.63 Å, where Ga had 4 O at 1.80 to 1.85 Å, and one Ga atom has moved 1.2 Å towards the defect's site.", "The following capture's numbers are only for information, and aren't settled, since the energy of one of its two charges isn't. At a charge of 0 the defect can capture a hole from the valence-band top, which frees 5.16 eV. The atoms then move, by 5.0 amu^½ Å in mass-weighted distance, and give 2.14 eV to phonons, so the emission peaks at 3.02 eV. Of that relaxation, 0.45 eV is the correction for the cell's size, mostly for the ions' polarisation beyond it. The motion and its forces are only those within the cell. By the forces that set off that motion, the phonons' mean energy is 61 meV, and so the Huang–Rhys factor is 35. That makes the band 0.85 eV wide at half its height in the cold, and 0.94 eV at 300 K. The two states' parabolas cross 1.1 eV up, which is the classical barrier to capture without light. Any error in HSE06's gap passes into these energies. This capture is at the level (+1/0), 5.16 eV above the valence-band top and 0.70 eV below the conduction-band bottom. That isn't among the levels above, since the state at a charge of 0 misses being stable by 0.20 eV where it comes nearest. In that state the electron traps itself. 47% of its orbital is on one Ga, with 39% in all on three O nearby. The Ga's 4 bonds to O, of 1.81 to 1.85 Å, lengthen by between 0.10 and 0.18 Å. The Ga moves 0.36 Å relative to those neighbours.", "At a charge of −1, but for the move of the conduction-band bottom to HSE06's, electrons are bound hardly more deeply than in the perfect crystal, if at all, and may lie on the host. So that charge isn't counted. The charge 0 misses being stable by 0.20 eV. But its electron is taken to move with the conduction-band bottom from r²SCAN to HSE06, which adds 0.37 eV, while those at −1 aren't, in much the same structure. So it may be stable, and its energy and levels aren't settled. Whether a charge more negative than 0 is stable isn't known, since that turns on an energy that this method can't give.", "These numbers aren't settled, and are only for information. The charges that came out stable are +1 and −1. With the Fermi level at the valence-band top, the formation energy came out at 1.13 eV at a charge of 0 and 5.89 eV at −1. A localised carrier's energy is from an orbital of the distorted cell without it, and moves with its band edge from r²SCAN to HSE06. Counted from the valence-band top, the runs put the level (+1/−1) at 4.96 eV.", "O₂ is taken as no richer than at 1000 K and 1 bar, and all else is at 0 K. With the Fermi level less than 4.03 eV above the valence-band top its energy is below zero, so it would form until it had pushed the Fermi level back.", "Only the nearest neighbours are listed, so longer bonds may be left out. HSE06 often makes so wide a gap too narrow, by a few tenths of an eV or, in the widest, by over 2 eV, so levels may lie further from one edge or both than is given, and one just inside the true gap may be missed. The edges' error also passes into the formation energies of charged states, and of those with a shallow or localised carrier.", "The remaining notes are on the crystal's structure and ground state.", "The crystal lies 19 meV per atom above another structure of this formula, one from the Materials Project in space group P2_1/c."], "on_the_method": {"known_error": "This sort of defect wasn't checked systematically, but donors' levels deeper than 0.1 eV were 0.4 eV from measured ones on average, and anion vacancies' 0.6 eV; formation energies were 0.5 eV off for Schottky and Frenkel pairs, nearly all in halides, and a like calculation of neutral oxygen vacancies was 0.8 eV off."}}, "run_times": {"this_property": ["Our DFT code, r²SCAN single point (52 atoms, 18 k-points): 10 s on 16 vCPUs (AMD EPYC).", "Our DFT code, HSE06 single point (52 atoms, 8 k-points): 2.1 min on 32 vCPUs (AMD EPYC).", "Our DFT code, r²SCAN single point with band energies (52 atoms, 36 k-points, bands at 4 k-points): 16 s on 16 vCPUs (AMD EPYC).", "Our DFT code, r²SCAN DFPT Γ-point phonons, permittivity and Born charges with their ground state (52 atoms, 18 k-points, further k-points of its own for the field's response): 3.8 min on 16 vCPUs (AMD EPYC).", "pydefect, finite-size charge corrections, 18 runs: 2 to 5 s each on 4 vCPUs (AMD EPYC), summing to 55 s.", "Its runs, timed or not, include those on the perfect crystal, and any on an element, but not those behind its hull of competing phases."]}}